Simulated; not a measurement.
{"formula": "Ba4ZnPu3O12", "space_group": "P-1", "property": "band gap", "method": {"name": "HSE06, without phonons or spin–orbit coupling", "program": "dft", "known_error": "We have no test on such magnets, and in our tests on four magnetic dioxides of actinides HSE06 missed the measured gap by 0.3 eV on average."}, "notes": ["Spin–orbit coupling, which is left out, splits a partly filled f shell, and may change this gap markedly.", "The remaining notes are on the crystal's structure and ground state.", "The crystal's structure is within 0.1 Å of space group C2/m.", "A partly filled 5f shell has several states in r²SCAN, and a calculation can end in one that is up to 0.1 eV per atom above the lowest, with another gap and another ranking of the magnetic orders. An order of the 5f electrons can distort a crystal far more here than it really does: in our tests it strained a cubic one by 3.5%.", "r²SCAN puts the filled 5f levels of plutonium too high and the empty ones too low, so the real gap may be much wider than r²SCAN's, as it was by 1.5 to 2 eV in our tests of three dioxides.", "r²SCAN can choose the wrong magnetic order, or give one to a crystal that really has none."], "caution": "The crystal's structure or ground state is in some doubt; see the notes after the results.", "values": {"band_gap_eV": 2.55, "gap_type": null, "least_direct_gap_eV": null, "band_gap_with_spin_orbit_eV": null}, "structure": {"cell": {"a": 7.439, "b": 7.447, "c": 7.448, "alpha": 109.47, "beta": 108.14, "gamma": 110.6}, "sites": [["Ba", "1a", 0, 0, 0], ["Ba", "1e", 0.5, 0.5, 0], ["Ba", "1f", 0.5, 0, 0.5], ["Ba", "1g", 0, 0.5, 0.5], ["Zn", "1b", 0, 0, 0.5], ["Pu", "1c", 0, 0.5, 0], ["Pu", "1d", 0.5, 0, 0], ["Pu", "1h", 0.5, 0.5, 0.5], ["O", "2i", 0.0352, 0.2999, 0.7635], ["O", "2i", 0.2438, 0.2131, 0.4727], ["O", "2i", 0.2449, 0.4953, 0.2448], ["O", "2i", 0.2531, 0.7961, 0.0493], ["O", "2i", 0.2616, 0.999, 0.7649], ["O", "2i", 0.459, 0.7131, 0.7536]], "relaxed_in": "r²SCAN", "starting_structure": "a calculated one from the Alexandria database"}, "ground_state": {"method": "r²SCAN", "program": "dft", "energy_above_hull_meV_per_atom": 19, "band_gap_eV": 0.82, "band_gap_with_spin_orbit_eV": 0.64, "magnetic_order": "antiferromagnetic", "kind_of_order_is_decided_in_this_method": false}, "notes_on_the_results": {"notes": ["Whether the gap is direct is left open, since the calculated cell, of 40 atoms, is nearly 4 copies of a smaller one, whose bands it folds together.", "HSE06 with spin–orbit coupling isn't set up here for magnets. The change that the coupling makes in r²SCAN would leave a gap of 2.38 eV, but what it does to this partly filled shell there needn't hold in HSE06.", "The remaining notes are on the crystal's structure and ground state.", "The crystal's relaxation began in space group Im-3m with 20 atoms in the primitive cell, and didn't keep that symmetry.", "The ground state's moments on plutonium are the spins alone, without the orbital moments that spin–orbit coupling brings. The real moments on plutonium, and their order, may be quite different, or they may vanish.", "The magnetic order is undecided, since the states that were compared may fill their orbitals differently.", "Against the structure on which the magnetic orders were first compared, the lowest one's relaxation strains the crystal by up to 1.6% and shifts atoms by up to 0.27 Å.", "The ground state's band edges weren't searched for again with spin–orbit coupling, so its gap with that may be too wide."]}, "run_times": {"this_property": ["HSE06 single point with band energies, 2 runs (40 atoms, 16 k-points, bands at 6 k-points, spin-polarised): 2.2 to 2.6 h each on 32 vCPUs.", "PBEsol+U single point, 2 runs (40 atoms, 4 k-points, spin-polarised): 1.7 to 2.0 min each on 4 vCPUs (Intel Xeon).", "PBEsol+U search for the lowest filling of the orbitals (40 atoms, 4 k-points, spin-polarised, light settings): 18 min on 4 vCPUs (Intel Xeon).", "Together these used 155 vCPU-hours."]}}